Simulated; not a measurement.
{"step": "Ni(cyclo[C(CHCH3)CHCHCHCH])* → Ni* + cyclo[C(CHCH3)CHCHCHCH]*", "face": "NiAl(100)", "about": "Part of a network of reactions for the thermal atomic layer deposition of NiAl on itself. The slab was cut from the crystal at rev-vdW-DF2's lattice (a = 2.881 Å), and is 8.6 Å thick, with its lowest 57% of atoms held and Al outermost. In rev-vdW-DF2 its surface energy is 26% above that of the lowest face that was tried, (110), at chemical potentials midway between those of the film's equilibria with its two neighbouring solids. In rev-vdW-DF2's tests of this slab with Cl, CO and an adatom, a finer k-mesh than the energies' moved an energy of adsorption by up to 0.02 eV (1.4%), a wider cell (where the site was the same) by 0.007 eV (0.4%), and more held layers by 0.03 eV (1.9%), where the percentages are of those energies' mean size.", "method": "Plane-wave PAW DFT in our DFT code. rev-vdW-DF2 made the structures and vibrations, from starts that learned potentials proposed, and r²SCAN+rVV10, optB88-vdW and RPBE are single points on those structures. optB88-vdW is close kin to rev-vdW-DF2, so their agreement shows little, and RPBE has no dispersion, so it binds large fragments too weakly. A star marks what is adsorbed. Each fragment is alone in its cell on a clean face, where a film that grows is crowded and rough. Energies are electronic, with no zero-point energy unless they say so. The slab is Al48Ni36, with its lowest 48 atoms held, in a cell of 1.00 nm² by 25 Å, with a dipole correction. Its k-mesh is 2×2 shifted for structures and 3×3 shifted for energies, which are extrapolated from a Gaussian smearing of 0.2 eV. Each energy had a search for lower electronic states. rev-vdW-DF2's also tested for a magnet, and the other methods have spin only where it found one. Wavenumbers are with the slab held still, so by the reduced mass the stretch of a bond to one of its atoms is too low, by up to about half where that atom is much the lighter. Reactants and products are each at their lowest found, and apart, from runs that aren't among those timed here. Atoms count as bonded within 1.22 times the sum of their covalent radii plus 0.1 Å, and hollows of different stacking aren't told apart.", "search": "The learned potential PET-MAD began 32 scans, and refined the lowest, which it also tried at 24 other places. Another learned potential climbed from 32 copies of the lowest tops. DFT tried 3 of the lowest paths, and a lower one may exist. Moves between sites and conformers are taken to be faster than the step. One calculator jumped between all these structures, which is the likely cause of any warning on its trajectory's energy.", "known_errors": ["Against 15 barriers of small molecules on Ru, Rh, Ir and NiAl, derived from measurements (three are those of functionals that match molecular beams, one of them RPBE), the mean absolute error was 0.41 eV (46% of the mean size) in rev-vdW-DF2, 0.50 (55%) in r²SCAN+rVV10, 0.35 (39%) in optB88-vdW and 0.16 (18%) in RPBE. On average rev-vdW-DF2 put the 7 from the gas 0.56 eV (77%) too low, the 5 splittings on the surface 0.29 eV (31%) too low and the 3 recombinations 0.28 eV (22%) too high. In rev-vdW-DF2, 29 differences between them of over 0.2 eV (0.87 on average) were 58% off, and 86% had the right sign. So rev-vdW-DF2 missed our pass mark (0.2 eV and 25%, with differences under 50% off and 85% right in sign). RPBE met it. Trends between faces are barely tested. No measured case had a halogen, a precursor or a large ligand, or was on Mo or a silicide.", "In all 26 whole reactions that were checked against tabulated enthalpies (of metal halides, carbonyls and RuO₄), all four methods put the way from the gaseous precursor to the film too far uphill, by a mean 1.6 to 1.9 eV a molecule (47% to 57% of the mean size). Their spread doesn't show this error, and how it's shared among the steps is unknown.", "A random 162 steps were searched again on PET-MAD alone, about three times as hard and from another seed. In rev-vdW-DF2 its top was over 0.1 eV lower (about 14% of a typical barrier) in 24, and that much higher in 11. Only 10 of the lower ones were converged saddles that lead to the products, and those were at most 0.5 eV lower.", "As a test of the program alone, VASP made r²SCAN+rVV10 single points on the same structures for 1099 steps of smaller fragments without spin. Its barriers differed from our DFT code's by a mean 0.004 eV (0.6% of their mean size), and by at most 0.03."], "outcome": "The top is a saddle that was converged on DFT's forces, with a negative curvature along its mode. DFT relaxations from its two sides gave the structures before and after it. Those could stop at 0.05 eV/Å, so either may be a shelf and no true minimum. The saddle's mode hardly changes the reacting Ni–C distance, so it's mainly another motion, such as a turn, a slide or an approach to the slab.", "top_above_the_reactants_eV": {"rev-vdW-DF2": 0.61, "r²SCAN+rVV10": 0.74, "optB88-vdW": 0.58, "RPBE": 0.55, "range": "0.19 eV, 31% of their mean size (0.16 eV without RPBE)"}, "reaction_energy_eV": {"rev-vdW-DF2": -0.07, "r²SCAN+rVV10": 0.1, "optB88-vdW": -0.13, "RPBE": -0.19, "range": "0.29 eV, 237% of their mean size (0.23 eV without RPBE)", "signs": "differ"}, "rates": {"about": "By transition-state theory, at kT/h over the highest in free energy of the top and the two sides, with no tunnelling, diffusion or count of equivalent paths. Where two fragments meet, a constant is per site, and is to be multiplied by both coverages. The adsorbate's atoms vibrate harmonically on a rigid slab, with imaginary modes and those under 50 cm⁻¹ raised to that, which understates the entropy of what is loosely bound.", "°C": [200, 300, 400], "forward": {"rev-vdW-DF2_zero_point_change_to_the_top_eV": -0.01, "rev-vdW-DF2_prefactor_over_the_top_at_300_°C_per_s": "5.3e+12", "log10_rate_constant_per_s": {"rev-vdW-DF2": [6.3, 7.4, 8.2], "r²SCAN+rVV10": [4.9, 6.3, 7.2], "optB88-vdW": [6.6, 7.7, 8.4], "RPBE": [6.9, 7.9, 8.7], "range": [2.0, 1.6, 1.5], "range_without_RPBE": [1.7, 1.4, 1.2]}}, "backward": {"rev-vdW-DF2_zero_point_change_to_the_top_eV": -0.03, "rev-vdW-DF2_prefactor_over_the_top_at_300_°C_per_s": "3.4e+12", "log10_rate_constant_per_s": {"rev-vdW-DF2": [5.5, 6.8, 7.6], "r²SCAN+rVV10": [6.0, 7.1, 7.9], "optB88-vdW": [5.2, 6.5, 7.4], "RPBE": [4.9, 6.2, 7.2], "range": [1.1, 0.9, 0.7], "range_without_RPBE": [0.8, 0.6, 0.5]}}}, "in_rev-vdW-DF2": {"apart": {"Ni(cyclo[C(CHCH3)CHCHCHCH])*": "Ni to 4 Al and 1 Ni; C to 1 Al (×3)", "Ni*": "Ni to 4 Al", "cyclo[C(CHCH3)CHCHCHCH]*": "C to 1 Al (×5)"}, "along_the_path": {"before": {"eV_against_the_top_on_the_structures_mesh": -0.23, "parting_Ni1–C15_Å": 2.13, "bonded": "Ni to 4 Al and 1 Ni; C to 1 Al (×2)"}, "top": {"eV_against_the_top_on_the_structures_mesh": 0.0, "parting_Ni1–C15_Å": 2.25, "bonded": "Ni to 4 Al and 1 Ni; C to 1 Al (×4)"}, "after": {"eV_against_the_top_on_the_structures_mesh": -0.39, "parting_Ni1–C15_Å": 3.17, "bonded": "Ni to 4 Al and 1 Ni; C to 1 Al (×5)"}}, "at_the_top": {"bonds_to_the_slab_Å": {"Ni1–Al(s)": [2.31, 2.38, 2.39, 2.4], "Ni1–Ni(s)": [2.77], "C6–Al(s)": [2.08], "C9–Al(s)": [2.52], "C11–Al(s)": [2.39], "C15–Al(s)": [2.39]}, "own_bonds_Å": {"C2–C6": 1.53, "C6–C8": 1.48, "C8–C9": 1.42, "C9–C11": 1.45, "C11–C13": 1.4, "Ni1–C15": 2.25, "C8–C15": 1.47, "C13–C15": 1.44}, "bader_charge_e": -2.94, "bader_charges_e": {"Ni1": -1.51, "C2": 0.03, "C6": -0.52, "C8": -0.07, "C9": -0.23, "C11": -0.29, "C13": -0.06, "C15": -0.35}, "work_function_eV": {"clean": 4.22, "with_it": 3.98}, "d_band_centre_of_the_bonded_atoms_when_clean_eV": -1.98, "largest_move_of_a_slab_atom_Å": 0.15, "wavenumbers_cm-1": "84i 83 104 149 166 176 192 199 206 214 236 253 398 462 560 625 645 701 739 787 808 840 888 907 952 978 1000 1035 1052 1061 1145 1194 1234 1308 1351 1354 1383 1414 1430 1438 2730 2904 2924 2963 2971 3081 3103 3126", "structure_Å": "Ni1 0.00 0.00 1.26; C2 -5.17 1.10 3.00; H3 -5.56 2.12 2.90; H4 -5.98 0.42 2.70; H5 -4.96 0.92 4.07; C6 -3.90 0.92 2.15; H7 -3.16 1.69 2.41; C8 -3.29 -0.42 2.26; C9 -3.98 -1.65 2.29; H10 -5.05 -1.78 2.44; C11 -3.02 -2.73 2.43; H12 -3.26 -3.77 2.66; C13 -1.74 -2.16 2.51; H14 -0.81 -2.69 2.70; C15 -1.85 -0.74 2.31; H16 -1.14 -0.03 2.80; Ni(s) 0.11 0.03 -1.51; Al(s) 0.57 -1.96 0.01; Al(s) -0.30 2.03 0.06; Al(s) 2.04 0.43 0.10; Al(s) -1.86 -0.38 -0.06; Al(s) -4.27 1.21 0.13; Al(s) -3.47 -2.73 0.08"}}, "run_times": ["a search for a fragment's poses with the learned potential PET-MAD (100 atoms): 924 s on 16 vCPUs (AMD EPYC).", "a search for a step's saddles with the learned potential PET-MAD (100 atoms): 1,659 s on 16 vCPUs (AMD EPYC).", "rev-vdW-DF2 search for a saddle and its ends in our DFT code, with the learned potential PET-MAD choosing the steps (100 atoms): 626 s on 16 vCPUs (AMD EPYC).", "rev-vdW-DF2 relaxation of a slab in our DFT code (84 atoms): 53 s on 16 vCPUs (Intel Xeon).", "rev-vdW-DF2 single point on a slab in our DFT code, with a search for lower electronic states, 3 runs (84 to 100 atoms): 25 to 516 s each on 16 vCPUs (AMD EPYC, Intel Xeon).", "r²SCAN+rVV10 single point on a slab in our DFT code, with a search for lower electronic states, 2 runs (84 to 100 atoms): 214 to 374 s each on 16 vCPUs (Intel Xeon).", "optB88-vdW single point on a slab in our DFT code, with a search for lower electronic states, 2 runs (84 to 100 atoms): 37 to 71 s each on 16 vCPUs (AMD EPYC).", "RPBE single point on a slab in our DFT code, with a search for lower electronic states, 2 runs (84 to 100 atoms): 58 to 67 s each on 16 vCPUs (AMD EPYC, Intel Xeon).", "searches for saddles and their ends with a learned potential, and not DFT (100 atoms): 23 s on one shared H100.", "rev-vdW-DF2 force constants of an adsorbate by finite differences in our DFT code, 3 runs (100 atoms): 594 to 869 s each on 16 vCPUs (AMD EPYC, Intel Xeon)."]}